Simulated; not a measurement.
{"formula": "La4Sb2AsS", "space_group": "P2/m", "property": "plasma frequency and Fermi velocity", "method": {"name": "r²SCAN+rVV10", "program": "The DFT code and BoltzTraP2 26.3.1", "known_error": "In our tests on 28 metals, its plasma frequencies missed the measured ones by 13% in the median and were mostly too high, most of all in the magnets Fe and FeSn, at 1.7 and 2.6 times the measured."}, "notes": ["BoltzTraP2 interpolated the bands from 638 irreducible k-points. The sums over the Fermi surface are at 300 K, without spin–orbit coupling. The plasma frequency is Drude's, unscreened. All electrons are taken to have one mean free path λ, which isn't calculated. Correlations that make electrons heavier are left out."], "values": {"plasma_frequency_eV": 3.15, "rms_fermi_velocity_1e5_m_per_s": 6.39, "resistivity_times_mean_free_path_1e-16_ohm_m2": 31.8, "lowest_plasma_frequency_eV": 3.1, "highest_plasma_frequency_eV": 3.2, "resistivity_times_mean_free_path_along_best_axis_1e-16_ohm_m2": 30.7, "resistivity_times_mean_free_path_along_worst_axis_1e-16_ohm_m2": 33.1}, "structure": {"cell": {"a": 7.677, "b": 4.444, "c": 7.7, "beta": 109.4}, "sites": [["La", "2m", 0.245, 0, 0.7344], ["La", "2n", 0.2548, 0.5, 0.2654], ["Sb", "1a", 0, 0, 0], ["Sb", "1e", 0.5, 0.5, 0], ["As", "1f", 0, 0.5, 0.5], ["S", "1g", 0.5, 0, 0.5]], "relaxed_in": "r²SCAN+rVV10", "starting_structure": "a calculated one from the Alexandria database"}, "ground_state": {"method": "r²SCAN+rVV10", "program": "dft", "energy_above_hull_meV_per_atom": 27, "magnetic_order": "none"}, "notes_on_the_results": {"notes": ["The plasma frequency is 3.20 eV along b, 3.14 at 7° from a and 3.10 at 7° from the normal to the ab plane, with a root mean square of 3.15. On their own k-mesh, these sums have 0.29 states per eV and atom at the Fermi level.", "The resistivity times λ is 30.7 × 10⁻¹⁶ Ω m² along b, 31.8 normal to the bc plane and 33.1 along c, with a harmonic mean of 31.8."]}, "run_times": {"this_property": ["r²SCAN+rVV10 single point with band energies, 5 runs (8 atoms, 200 k-points): from 13 s (bands at 91 k-points) to 22 s (bands at 320 k-points) on 16 vCPUs (AMD EPYC), summing to 98 s.", "BoltzTraP2, band interpolation and Boltzmann transport, 3 runs (8 atoms, 2 bands): from 2 s (91 irreducible k-points) to 3 s (638 irreducible k-points) on 4 vCPUs (AMD EPYC), summing to 7 s.", "Together these used 27 vCPU-minutes."]}}